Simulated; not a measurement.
{"formula": "SrCa2Rh", "space_group": "Pnma", "property": "electric field gradients and quadrupole couplings", "method": {"name": "r²SCAN", "program": "dft", "known_error": "In our tests on 74 crystals, 83 quadrupole couplings of various elements lay typically 10% from the measured ones, and within 25% four times in five, though small ones can be far off."}, "notes": ["The gradients are for atoms at rest. Vzz is the tensor's principal value of largest size. A coupling is the size of eQVzz/h, for the isotope's tabulated quadrupole moment Q (Stone, IAEA, INDC(NDS)-0833, 2021)."], "caution": "Some of these results are doubtful; see the notes after them.", "structure": {"cell": {"a": 7.894, "b": 9.75, "c": 6.563}, "sites": [["Sr", "4c", 0.0413, 0.25, 0.1311], ["Ca", "8d", 0.1647, 0.0705, 0.6573], ["Rh", "4c", 0.3803, 0.25, 0.931]], "relaxed_in": "r²SCAN", "starting_structure": "a calculated one from the Alexandria database"}, "values": {"sites": {"Sr": {"Vzz_1e21_V_per_m2": -4.59, "asymmetry": 0.98, "isotope": "87Sr", "quadrupole_coupling_size_MHz": 33.8, "highest_NQR_line_MHz": 5.17}, "Ca": {"Vzz_1e21_V_per_m2": 2.7, "asymmetry": 0.32, "Vzz_axis": "at 86° to its shortest bond (to Rh)", "isotope": "43Ca", "quadrupole_coupling_size_MHz": 2.66, "highest_NQR_line_MHz": 0.564}, "Rh": {"Vzz_1e21_V_per_m2": 3.91, "asymmetry": 0.24}}}, "ground_state": {"method": "r²SCAN", "program": "dft", "energy_above_hull_meV_per_atom": 34, "magnetic_order": "none"}, "notes_on_the_results": {"notes": ["At Sr and Rh, a coarser mesh of k-points may change the gradient by up to a quarter, or by 0.04 × 10²¹ V/m² where it is small.", "Where the asymmetry is near 1, Vzz's sign and axis say little.", "The remaining notes are on the crystal's structure and ground state.", "Another structure of this formula, one from Alexandria in space group Cmcm, lies 8 meV per atom below the crystal.", "No moments are counted, by the atomic spheres and the net moment, but the run that gives the ground state's energy is spin-polarised, which the real crystal may not be. Its spin density's absolute value adds up to 0.12 μB per atom. Other results here may be for a state without spin."]}, "run_times": {"this_property": ["r²SCAN single point with electric field gradients, 2 runs (16 atoms): 16 s (180 k-points) and 21 s (400 k-points) on 16 vCPUs (AMD EPYC)."]}}